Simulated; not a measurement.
{"formula": "CrNi15Sb4", "space_group": "P4/mmm", "property": "magnetocrystalline anisotropy and orbital moments", "method": {"name": "r²SCAN with spin–orbit coupling, in the projected form, by second variation, summed by tetrahedra", "program": "dft", "known_error": "On 20 ferromagnetic metals in our tests, given their measured structures and orders, it had the measured easy direction for 16 and the anisotropy constant within a factor of two for 10, but another order can reverse its sign. r²SCAN has no unique form for spins that can tilt. On 60 random magnets with small cells, in the DFT code but with smearing, older PAW data and coarser k-meshes, the spin–orbit part in its multicollinear form, which we trust less, differed from the projected form's by a median of 21%, and had the other sign for 6. In the projected form, second variation came within 10% of self-consistent runs for 56 of the 58 of those that had both."}, "notes": ["The anisotropy is for 0 K, and includes the dipolar energy. We haven't tested the orbital moments against measurements.", "An element's sites are numbered as they come in the structure.", "The remaining notes are on the crystal's structure and ground state.", "r²SCAN puts the magnetic metals Cr, Fe and Co too low in energy beside many of their compounds, so one that has been made can seem unstable, most of all where that element is among its competing phases.", "r²SCAN can give a metal moments that are too large, or that the real one lacks, and can choose the wrong order."], "caution": "Some of these results are doubtful; see the notes after them.", "values": {"anisotropy_constant_MJ_per_m3": -0.065, "anisotropy_energy_meV_per_magnetic_atom": -0.1, "easy_plane_at_right_angles_to": "c", "direction_is_clear_of_the_k_point_error": false, "spin_magnetisation_T": 0.2, "orbital_moments_μB": {"spins along c": {"Cr": 0.018, "Ni1": 0.02, "Ni2": 0.006, "Ni3": 0.011, "Ni4": 0.005, "Ni5": -0.001, "Ni6": 0.012}, "spins along a": {"Cr": 0.016, "Ni1": 0.018, "Ni2": 0.006, "Ni3": 0.02, "Ni4": 0.008, "Ni5": -0.004, "Ni6": 0.009}}}, "structure": {"cell": {"a": 3.672, "c": 18.198}, "sites": [["Cr", "1a", 0, 0, 0], ["Ni", "1c", 0.5, 0.5, 0], ["Ni", "2e", 0, 0.5, 0.5], ["Ni", "2h", 0.5, 0.5, 0.197], ["Ni", "2h", 0.5, 0.5, 0.3988], ["Ni", "4i", 0, 0.5, 0.0929], ["Ni", "4i", 0, 0.5, 0.2966], ["Sb", "2g", 0, 0, 0.1926], ["Sb", "2g", 0, 0, 0.3977]], "relaxed_in": "r²SCAN", "starting_structure": "a calculated one from the Alexandria database"}, "ground_state": {"method": "r²SCAN", "program": "dft", "energy_above_hull_meV_per_atom": 38, "magnetic_order": "ferromagnetic", "kind_of_order_is_decided_in_this_method": false}, "notes_on_the_results": {"notes": ["Spin–orbit coupling is added to the collinear state by second variation. In r²SCAN the spin moments within atomic spheres are Cr 2.65, Ni1 −0.08, Ni2 0.07, Ni3 0.20, Ni4 0.09, Ni5 0.06, Ni6 0.13 μB.", "The spins come out lying in the plane at right angles to c. Along c they cost 0.100 meV per magnetic atom more, so K = −0.065 MJ/m³, to within about 0.071 from the k-points and how they are summed. K is too near its error, so which direction is easier isn't settled.", "In meV per magnetic atom, the energy along a less that along c is made of +0.087 from spin–orbit coupling in second variation with smearing, −0.153 from removing the smearing and −0.034 from the dipolar fields between the atoms (without a sample's shape). Half the change in each element's spin–orbit energy is Cr −0.024, Ni −0.004, Sb +0.112. That splits what two elements cause together equally between them, and would add up to the first part if second order were exact. The shares leave out what removing the smearing adds, so they are at best a rough guide to which element causes the anisotropy.", "Orbital moments are means over a site's atoms, projected on orthogonalised (Löwdin) atomic orbitals, in second variation, and positive where parallel to the atom's spin.", "The anisotropy field 2|K|/M would be 0.83 T, but no field, magnetic hardness or energy product is given as a value, since K's sign isn't settled.", "The dipolar part is summed over the spin density of the run without spin–orbit coupling. It leaves out each atom's field on itself, taking an atom to be all the points that lie nearest to it.", "In its projected form, r²SCAN sees the spin density only along the direction that is being tested, so a tilt of the spins away from that direction has no exchange field.", "The finest k-mesh has 1,296 points. The directions' energies are summed on it by tetrahedra, which have no smearing but converge more slowly with the k-mesh. The density, the spin and orbital moments and the elements' shares have a Gaussian smearing of 0.1 eV. The PAW data and the cutoff, of 528 eV, are the defaults of the DFT code.", "The remaining notes are on the crystal's structure and ground state.", "The magnetic order is undecided, since the lowest states are too close to rank with confidence."]}, "run_times": {"this_property": ["r²SCAN single point (20 atoms, 162 k-points, spin-polarised): 89 s on 8 vCPUs (Intel Xeon).", "NumPy and SciPy, dipolar sum over the spin density: 18 s on 8 vCPUs (Intel Xeon).", "r²SCAN single point with force-theorem magnetic anisotropy, continued from the converged state, 2 runs (20 atoms, 162 k-points, spin-polarised): 3.4 min and 12 min (1,296-point k-mesh for the non-self-consistent bands) on 8 vCPUs (Intel Xeon).", "Together these used 2.3 vCPU-hours."]}}